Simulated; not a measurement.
{"material": "amorphous SiO₂/largely crystalline HfO₂ with an oxide layer of 75% Ta and 25% Be", "family": "dipole layers between amorphous silica and largely crystalline hafnia", "design": {"dopant": "Ta", "codopant": "Be", "share": 25}, "added_cations_1e14_per_cm2": {"Be": 1.81, "Ta": 5.44}, "method": "Learned potentials made this structure. NEP89 quenched the two films, and PET-MAD relaxed them, and then, with every mass set to 25 u, melted the middle of the stack at 5000 K, held it at 3200 K for 4.5 ps, cooled it to 1400 K in 9 ps and then to 100 K, and relaxed it. r²SCAN at 500 eV (PAW, Γ point, dipole correction) then relaxed it for up to 12 steps, towards 0.12 eV/Å. Atoms tagged 0 stayed where the potentials put them, and those tagged 2 moved as one body. The undoped stacks' and crystalline oxides' values were calculated beforehand in the DFT code, with the same PAW files. A threshold shift is the vacuum step of a blank, which is the same stack with a layer of HfO₂, less this stack's.", "check_against_measurements": "This method missed its check: for six elements, differences between mean shifts were 0.32 V off, where 0.25 was allowed and predicting no change gives 0.44. That supports a large change's direction, and not its size. The other quantities are unchecked. No measured shift was compared for Be.", "limits": "There is no silicon channel, gate metal or fixed charge, and the layer was put at the interface by hand. The potentials have no explicit long-range electrostatics. PET-MAD's energies favour large dipoles more than r²SCAN's do, so it probably exaggerates differences between layers. The slab's free faces can set its gap. The melt's height is fixed by an assumed volume for each oxide, which the added thickness mostly repeats.", "note": "This is one small glass. Its step scatters from glass to glass by 0.6 to 1.2 V, depending on the layer, so only the mean of many is a prediction. A state's shares are as the DFT code divides it among the atoms, and another division would give other shares.", "zero_of_the_shifts": "The blank only adds HfO₂ to HfO₂, which should shift nothing, yet its vacuum step lies 0.26 ± 0.05 V from that of the stack with no layer, for an unknown cause. So the zero of these shifts is unsure by about that much, and those from the blank were mostly more negative than the measured ones. This layer's mean shift is negative from the blank and positive from the stack with no layer, so the calculation doesn't show which way it moves a threshold.", "threshold_shift_of_all_cells_V": {"mean": -0.051, "standard_error": 0.069, "cells": 128, "mean_from_the_stack_with_no_layer": 0.214}, "r2SCAN": {"vacuum_step_hafnia_less_silica_eV": -0.211, "slab_gap_eV": 3.758, "highest_filled_state_shares": {"O": 0.95, "Si": 0.0, "Hf": 0.05, "Ta": 0.0, "Be": 0.0}, "lowest_empty_state_shares": {"O": 0.33, "Si": 0.01, "Hf": 0.07, "Ta": 0.59, "Be": 0.0}, "threshold_shift_V": -1.065, "largest_force_left_eV_per_angstrom": 0.098, "dopants": {"Be": {"effective_coordination_number": 2.74, "oxygen_bond_angstrom": 1.539, "share_of_its_oxygens_on_Si": 0.6, "share_of_its_oxygens_on_Hf": 0.0}, "Ta": {"effective_coordination_number": 4.99, "oxygen_bond_angstrom": 1.946, "share_of_its_oxygens_on_Si": 0.21, "share_of_its_oxygens_on_Hf": 0.64}}, "Si_O_Si_bridges": 41, "oxygens_on_one_Si": 14, "O_O_bonds": 0}, "structure_from_the_learned_potentials": {"cell_angstrom": [10.5, 10.5, 29.0], "elements": "O O O O O O Si O Si Si Si O O O O O Si Si Si O O O O O O Si Si Si O O O Si O O O O Si O O O O Si O O O O Si Si O O Si Si O O Si O O O O O Si Si Si Si O O O Si O O O Si O O Hf O O Hf Hf Hf O O O Hf O O O O Hf O O O Hf O O Hf O O O O Hf O Hf O O Hf O O O O O O Hf Hf Hf O Hf Hf O O O Hf Hf O Hf O O O Hf O Hf O O O O O O O O Hf Hf O O Hf O O O O Ta Ta O Be O O O O Ta O Be O O O O Ta Ta O O Ta O", "tags": "0100011001001011101011011001110111101000011011110111000011000001101010102222111211211221221221212221112212222111221111111222111212112121212222111111111111111111111111111", "positions_angstrom": [[2.609, 7.785, 8.15], [7.433, 5.327, 11.389], [5.663, 5.964, 8.366], [4.306, 8.141, 6.201], [8.296, 1.01, 6.038], [5.759, 7.551, 11.0], [7.9, 2.77, 16.873], [8.242, 5.737, 7.361], [5.286, 4.387, 8.3], [8.476, 4.059, 11.448], [10.488, 8.053, 6.315], [6.395, 3.799, 7.291], [3.32, 3.315, 11.062], [2.153, 3.563, 5.581], [5.495, 3.738, 9.758], [1.418, 9.907, 9.304], [2.104, 4.279, 11.471], [8.825, 5.439, 5.875], [1.305, 8.218, 9.011], [3.838, 4.085, 7.638], [4.318, 1.418, 9.467], [2.899, 8.099, 12.83], [0.274, 1.742, 5.871], [7.283, 6.891, 16.455], [2.985, 2.434, 14.957], [6.728, 1.001, 6.368], [0.624, 3.317, 6.115], [3.817, 9.157, 13.62], [7.863, 7.035, 9.562], [9.817, 0.09, 10.685], [6.477, 1.127, 7.996], [5.505, 0.379, 9.051], [9.189, 8.082, 14.869], [3.682, 9.373, 10.646], [5.345, 1.867, 11.748], [6.797, 8.0, 7.385], [0.251, 3.526, 9.286], [1.538, 8.068, 5.797], [9.853, 0.628, 8.066], [2.889, 5.972, 6.126], [6.051, 10.086, 5.944], [1.795, 7.185, 12.071], [0.79, 2.029, 9.602], [4.785, 4.361, 5.221], [0.571, 7.086, 13.119], [9.247, 3.76, 9.989], [4.632, 2.61, 10.526], [0.154, 0.553, 9.435], [9.567, 6.902, 5.577], [7.681, 2.76, 12.018], [5.174, 9.081, 11.136], [7.266, 6.913, 11.058], [9.976, 4.324, 5.546], [4.895, 9.647, 8.266], [7.15, 6.618, 8.178], [6.222, 2.207, 5.384], [1.18, 4.518, 10.162], [1.288, 7.671, 10.555], [7.487, 4.775, 5.112], [0.604, 3.731, 7.67], [3.409, 4.463, 6.104], [5.507, 8.925, 6.947], [6.265, 3.812, 5.67], [6.695, 1.614, 12.621], [3.623, 9.961, 20.251], [0.049, 7.833, 7.967], [0.514, 5.241, 15.168], [2.859, 7.511, 6.566], [6.163, 10.15, 10.352], [9.984, 9.557, 5.966], [7.596, 0.237, 12.538], [9.77, 0.587, 6.459], [8.917, 3.629, 21.874], [1.924, 8.88, 21.881], [7.167, 10.294, 22.359], [3.667, 1.234, 23.888], [0.174, 4.835, 20.288], [10.162, 3.667, 14.337], [0.281, 6.143, 18.619], [5.419, 2.381, 23.462], [1.86, 9.491, 17.855], [1.79, 8.239, 15.448], [3.672, 8.925, 23.839], [1.724, 3.43, 19.853], [8.05, 7.699, 18.674], [1.92, 6.158, 22.071], [7.17, 6.485, 23.883], [9.072, 2.25, 17.896], [7.169, 5.044, 22.358], [1.92, 3.63, 21.876], [10.182, 7.21, 16.95], [5.422, 3.627, 21.875], [3.668, 10.293, 22.362], [6.613, 9.55, 17.315], [8.919, 8.878, 21.877], [7.26, 5.866, 18.228], [0.17, 6.484, 23.885], [5.417, 0.906, 22.073], [7.169, 1.235, 23.884], [0.342, 1.735, 14.166], [1.976, 8.778, 19.767], [0.049, 7.702, 19.838], [8.918, 2.382, 23.459], [3.67, 3.676, 23.833], [9.12, 5.033, 18.307], [1.921, 7.629, 23.463], [1.919, 0.908, 22.073], [0.168, 1.236, 23.886], [3.671, 6.483, 23.884], [5.308, 5.708, 18.675], [0.291, 10.163, 20.108], [2.341, 6.862, 19.161], [0.169, 10.295, 22.362], [3.669, 5.044, 22.357], [8.994, 9.075, 19.766], [8.611, 3.373, 15.537], [5.638, 3.4, 19.578], [5.38, 10.189, 19.175], [7.247, 4.953, 20.186], [4.451, 8.832, 15.103], [7.225, 2.382, 20.095], [5.42, 7.63, 23.459], [1.919, 2.381, 23.461], [0.168, 8.926, 23.837], [0.231, 0.962, 18.284], [7.16, 9.997, 20.157], [10.496, 2.294, 19.878], [8.919, 0.905, 22.071], [3.068, 1.985, 17.04], [5.417, 8.878, 21.874], [5.907, 0.251, 15.639], [4.39, 8.599, 18.246], [5.42, 6.156, 22.069], [6.954, 3.818, 17.756], [7.166, 8.927, 23.834], [3.95, 3.775, 17.453], [7.169, 3.678, 23.835], [5.188, 9.371, 12.752], [0.166, 3.677, 23.832], [0.169, 5.045, 22.358], [8.92, 7.63, 23.462], [8.92, 6.157, 22.071], [4.967, 1.613, 18.909], [8.825, 3.466, 19.737], [9.509, 4.378, 12.65], [2.224, 1.757, 18.899], [3.611, 4.394, 20.087], [9.346, 9.832, 17.838], [3.509, 5.509, 18.157], [8.465, 9.263, 13.31], [3.422, 6.735, 16.743], [0.22, 0.04, 11.893], [3.046, 0.043, 13.874], [6.108, 1.518, 14.109], [8.076, 7.823, 12.147], [1.148, 1.577, 16.683], [0.367, 7.134, 15.087], [1.636, 4.627, 18.162], [2.471, 10.241, 10.658], [4.082, 0.249, 16.69], [10.175, 9.82, 13.12], [1.71, 0.564, 11.753], [2.546, 5.758, 11.907], [3.289, 8.726, 16.753], [8.147, 8.52, 16.713], [6.867, 1.584, 16.616], [1.532, 3.454, 12.754], [2.063, 1.672, 13.558], [7.491, 9.617, 15.011]]}, "structure_after_r2SCAN": {"cell_angstrom": [10.5, 10.5, 29.0], "elements": "O O O O O O Si O Si Si Si O O O O O Si Si Si O O O O O O Si Si Si O O O Si O O O O Si O O O O Si O O O O Si Si O O Si Si O O Si O O O O O Si Si Si Si O O O Si O O O Si O O Hf O O Hf Hf Hf O O O Hf O O O O Hf O O O Hf O O Hf O O O O Hf O Hf O O Hf O O O O O O Hf Hf Hf O Hf Hf O O O Hf Hf O Hf O O O Hf O Hf O O O O O O O O Hf Hf O O Hf O O O O Ta Ta O Be O O O O Ta O Be O O O O Ta Ta O O Ta O", "tags": "0100011001001011101011011001110111101000011011110111000011000001101010102222111211211221221221212221112212222111221111111222111212112121212222111111111111111111111111111", "positions_angstrom": [[2.609, 7.785, 8.15], [7.5, 5.252, 11.338], [5.663, 5.964, 8.366], [4.306, 8.141, 6.201], [8.296, 1.01, 6.038], [5.829, 7.479, 11.03], [8.24, 2.741, 16.837], [8.242, 5.737, 7.361], [5.286, 4.387, 8.3], [8.675, 4.114, 11.532], [10.488, 8.053, 6.315], [6.395, 3.799, 7.291], [3.486, 3.082, 11.46], [2.153, 3.563, 5.581], [5.376, 3.793, 9.785], [1.46, 9.88, 9.239], [2.311, 4.27, 11.467], [8.825, 5.439, 5.875], [1.314, 8.2, 9.008], [3.838, 4.085, 7.638], [4.377, 1.376, 9.56], [3.112, 8.078, 12.778], [0.274, 1.742, 5.871], [7.595, 6.888, 16.412], [3.194, 2.536, 14.675], [6.728, 1.001, 6.368], [0.624, 3.317, 6.115], [3.978, 9.191, 13.567], [7.89, 7.02, 9.549], [9.902, 0.095, 10.673], [6.477, 1.127, 7.996], [5.554, 0.341, 9.07], [9.476, 8.084, 14.864], [3.79, 9.308, 10.572], [5.766, 1.854, 11.615], [6.797, 8.0, 7.385], [0.434, 3.513, 9.297], [1.538, 8.068, 5.797], [9.853, 0.628, 8.066], [2.889, 5.972, 6.126], [6.051, 10.086, 5.944], [1.996, 7.168, 12.036], [0.904, 1.986, 9.536], [4.785, 4.361, 5.221], [0.799, 7.025, 13.088], [9.522, 3.848, 10.103], [4.768, 2.553, 10.612], [0.21, 0.539, 9.404], [9.567, 6.902, 5.577], [8.062, 2.714, 12.093], [5.276, 9.024, 11.097], [7.34, 6.853, 11.062], [9.976, 4.324, 5.546], [4.895, 9.647, 8.266], [7.15, 6.618, 8.178], [6.222, 2.207, 5.384], [1.58, 4.398, 10.03], [1.381, 7.652, 10.544], [7.487, 4.775, 5.112], [0.604, 3.731, 7.67], [3.409, 4.463, 6.104], [5.507, 8.925, 6.947], [6.265, 3.812, 5.67], [7.019, 1.57, 12.607], [3.974, 9.989, 20.192], [0.049, 7.833, 7.967], [0.83, 5.215, 15.143], [2.859, 7.511, 6.566], [6.284, 10.051, 10.283], [9.984, 9.557, 5.966], [7.838, 0.158, 12.507], [9.77, 0.587, 6.459], [9.316, 3.623, 21.798], [2.323, 8.874, 21.804], [7.566, 10.288, 22.283], [4.066, 1.228, 23.812], [0.58, 4.803, 20.214], [10.426, 3.698, 14.27], [0.666, 6.124, 18.587], [5.818, 2.375, 23.386], [2.129, 9.553, 17.779], [2.07, 8.242, 15.376], [4.072, 8.919, 23.763], [2.133, 3.398, 19.757], [8.384, 7.698, 18.625], [2.319, 6.152, 21.995], [7.569, 6.479, 23.807], [9.405, 2.211, 17.853], [7.568, 5.038, 22.281], [2.319, 3.624, 21.8], [10.534, 7.178, 16.921], [5.821, 3.621, 21.799], [4.068, 10.287, 22.286], [6.89, 9.571, 17.289], [9.318, 8.872, 21.801], [7.637, 5.843, 18.166], [0.57, 6.478, 23.809], [5.817, 0.901, 21.997], [7.568, 1.229, 23.807], [0.578, 1.719, 13.96], [2.347, 8.786, 19.693], [0.428, 7.69, 19.784], [9.317, 2.376, 23.382], [4.069, 3.67, 23.757], [9.493, 5.016, 18.249], [2.32, 7.623, 23.387], [2.319, 0.902, 21.996], [0.568, 1.23, 23.81], [4.07, 6.477, 23.808], [5.673, 5.675, 18.56], [0.676, 10.158, 20.027], [2.708, 6.879, 19.042], [0.568, 10.289, 22.285], [4.069, 5.038, 22.281], [9.38, 9.064, 19.697], [8.93, 3.361, 15.506], [6.061, 3.38, 19.573], [5.758, 10.188, 19.186], [7.631, 4.948, 20.118], [4.68, 8.882, 15.014], [7.649, 2.38, 20.093], [5.819, 7.624, 23.383], [2.318, 2.375, 23.385], [0.568, 8.92, 23.76], [0.604, 0.948, 18.171], [7.569, 9.995, 20.1], [10.91, 2.264, 19.782], [9.318, 0.899, 21.995], [3.265, 2.091, 16.738], [5.817, 8.872, 21.798], [6.179, 0.264, 15.609], [4.663, 8.699, 18.163], [5.819, 6.15, 21.992], [7.304, 3.785, 17.718], [7.566, 8.921, 23.757], [4.228, 3.841, 17.132], [7.568, 3.672, 23.759], [5.32, 9.436, 12.669], [0.565, 3.671, 23.756], [0.568, 5.039, 22.282], [9.319, 7.624, 23.386], [9.319, 6.151, 21.995], [5.422, 1.595, 18.909], [9.237, 3.444, 19.681], [9.583, 4.614, 12.758], [2.602, 1.792, 18.661], [4.008, 4.344, 19.95], [9.669, 9.817, 17.754], [3.885, 5.495, 18.006], [8.687, 9.162, 13.286], [3.766, 6.792, 16.651], [0.352, 0.026, 11.851], [3.166, 0.063, 13.764], [6.345, 1.509, 14.053], [8.195, 7.733, 12.133], [1.349, 1.663, 16.501], [0.65, 7.112, 15.079], [2.007, 4.617, 18.093], [2.588, 10.184, 10.55], [4.295, 0.353, 16.509], [10.391, 9.719, 13.048], [1.836, 0.525, 11.611], [2.798, 5.76, 11.792], [3.559, 8.777, 16.682], [8.417, 8.534, 16.683], [7.22, 1.563, 16.523], [1.49, 3.568, 12.657], [2.278, 1.72, 13.307], [7.709, 9.56, 14.96]]}, "run_times": ["melt and quench of 2 cells with the learned potential PET-MAD, 64 runs (169 atoms): 2,091 to 5,476 s each on 4 vCPUs (AMD EPYC, Intel Xeon).", "r²SCAN relaxation, 128 runs (169 atoms): 141 to 1,250 s each on 16 vCPUs (AMD EPYC, Intel Xeon).", "HSE06 single point, 4 runs (169 atoms): 439 to 1,078 s each on 16 vCPUs (AMD EPYC, Intel Xeon)."]}